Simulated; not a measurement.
{"formula": "LaY4In5", "space_group": "P4/mmm", "property": "surface energy and work function", "of": {"face": "(0 0 1)", "termination": "half a plane of La, with In at 2.13 Å beneath it as cut"}, "method": {"name": "r²SCAN on a slab", "program": "dft", "known_error": "In our r²SCAN tests, work functions were 0.2 eV too low on average and up to 0.7 (37 faces of 16 crystals), and five elements' mean surface energies within 21% of measurement; compounds' are untested."}, "notes": ["The surface stress is rough: in our test on one face of a metal, it went from 0.8 to 1.9 N/m with the mesh and the thickness.", "The cut leaves half of one plane on each side, and a face that ends in a whole plane can have very different values.", "The cut breaks 27.7 La–In (3.43 Å), 6.9 La–La (3.80 Å) and 6.9 La–Y (3.94 Å) bonds per nm², for the two new faces together.", "The slab is bare and stoichiometric. A learned potential (PET-OMat) chose its cut and starting positions, from which r²SCAN relaxed it. A reconstruction may have been missed, and no other thickness was tried."], "values": {"surface_energy_J_per_m2": 1.14, "work_function_eV": 2.12, "tensile_surface_stress_averaged_over_directions_N_per_m": 0.9, "outer_atoms_move_out_from_slab_middle_A": {"La": -0.36}}, "structure": {"cell": {"a": 3.799, "c": 18.93}, "sites": [["La", "1a", 0, 0, 0], ["Y", "2g", 0, 0, 0.208], ["Y", "2g", 0, 0, 0.4025], ["In", "1d", 0.5, 0.5, 0.5], ["In", "2h", 0.5, 0.5, 0.1123], ["In", "2h", 0.5, 0.5, 0.3052]], "relaxed_in": "r²SCAN", "starting_structure": "a calculated one from the Alexandria database", "slab": {"atoms": 20, "thickness_A": 18.9, "surface_cell": {"a": 3.8, "b": 7.6, "gamma": 90.0}}}, "ground_state": {"method": "r²SCAN", "program": "dft", "energy_above_hull_meV_per_atom": 17, "magnetic_order": "none"}, "notes_on_the_results": {"notes": ["Another cut of this face gives 1.1 J/m², as the mean of its two sides."]}, "run_times": {"this_property": ["The learned potential PET-OMat, first guess at the structure, which DFT may not use (10 atoms): 13 s on 4 vCPUs (AMD EPYC).", "The learned potential PET-OMat, screening and relaxations of candidate slabs, 3 runs (at most 112 atoms): from 27 s (1 face) to 2.4 min (15 faces) on 16 vCPUs (Intel Xeon), summing to 3.3 min.", "r²SCAN relaxation in a fixed cell, 5 runs (cell with vacuum): from 11 s (10 atoms, 100 k-points, 4 steps) to 37 s (30 atoms, 20 k-points, 5 steps) on 16 vCPUs (AMD EPYC), summing to 2.1 min.", "r²SCAN single point, 8 runs: from 7 s (10 atoms, 900 k-points) to 76 s (30 atoms, 45 k-points, cell with vacuum) on 16 vCPUs, summing to 4.3 min.", "r²SCAN single point (10 atoms, 225 k-points, cell with vacuum): 70 s on 4 vCPUs (Intel Xeon).", "Together these used 2.7 vCPU-hours.", "These runs were for 5 cuts of its faces together."]}}